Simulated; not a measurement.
{"formula": "RbFe2AuI8", "space_group": "C2/m", "property": "Bader charges", "method": {"name": "r²SCAN+U+rVV10 (U = 2.5 eV on Fe), with Bader's analysis of the density", "program": "our DFT code", "known_error": "In our tests on over 100 crystals, our DFT code's and VASP's mean charges of an element differed by 0.01 e in the median, and by about 0.3 e at most, in perchlorates, where our DFT code's match a calculation with all the electrons."}, "notes": ["Sites are numbered by element in the order of the structure's list, and are given only where an element's atoms differ by 0.05 e or more.", "A Bader charge is not an oxidation state: in a salt it's usually smaller, and in an alloy it also counts how the atoms share the space.", "Our own script averages the atoms' charges, and gives any maximum of the density on a bond between two like atoms of a non-metal or metalloid to those atoms.", "The values leave out spin–orbit coupling.", "The remaining notes are on the crystal's structure and ground state.", "In our tests on five chlorides and bromides, the gap in r²SCAN with a U was up to 1.5 eV too narrow.", "r²SCAN+U+rVV10 can choose the wrong magnetic order, or give one to a crystal that really has none."], "structure": {"cell": {"a": 11.242, "b": 8.381, "c": 10.473, "beta": 99.52}, "sites": [["Rb", "2a", 0, 0, 0], ["Fe", "4i", 0.3879, 0, 0.7247], ["Au", "2c", 0, 0, 0.5], ["I", "4i", 0.2394, 0, 0.5005], ["I", "4i", 0.3113, 0, 0.941], ["I", "8j", 0.0278, 0.2581, 0.7141]], "relaxed_in": "r²SCAN+U+rVV10 (U = 2.5 eV on Fe)", "starting_structure": "a calculated one from the Alexandria database"}, "values": {"mean_charges_e": {"Rb": 0.86, "Fe": 1.09, "Au": 0.14, "I": -0.4}, "charges_of_unlike_sites_e": {"I1": -0.26, "I2": -0.53, "I3": -0.4}, "mean_basin_volumes_Å3": {"Rb": 31.5, "Fe": 14.8, "Au": 23.3, "I": 48.3}}, "ground_state": {"method": "r²SCAN+U+rVV10", "program": "our DFT code", "energy_above_hull_meV_per_atom": 122, "magnetic_order": "antiferromagnetic"}, "notes_on_the_results": {"notes": ["The basins leave out 3% of the cell, where the density is under 0.001 electrons per bohr³."]}, "run_times": {"this_property": ["Our DFT code, r²SCAN+U+rVV10 single point with Bader charges (12 atoms, 96 k-points, spin-polarised): 2.2 min on 16 vCPUs (Intel Xeon)."]}}